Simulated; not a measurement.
{"formula": "Ag2CdSiSe4", "space_group": "I-42m", "property": "point defect", "of": {"defect": "Ag vacancy"}, "method": {"name": "r²SCAN+rVV10 supercell at one k-point, searched from several starting structures in PBEsol, corrected for its size, and set against HSE06's band edges", "program": "VASP 6.6.1, with our DFT code for the band edges and the permittivity, and pydefect 0.10.1 for the correction", "known_error": "This sort of defect wasn't checked systematically, but donors' levels deeper than 0.1 eV were 0.4 eV from measured ones on average, and anion vacancies' 0.6 eV; formation energies were 0.5 eV off for Schottky and Frenkel pairs, nearly all in halides, and a like calculation of neutral oxygen vacancies was 0.8 eV off."}, "notes": ["Charges from +1 to −1 were calculated, in a supercell of 48 atoms whose images lie 11.0 Å apart. There, at one mean-value k-point, away from Γ, VASP relaxed six defect structures with PBEsol, and then, with r²SCAN+rVV10, the best at each charge that the defect held. A relaxation stops, often at its first step in the second functional, once it is predicted to gain under 4 meV more in the first or 8 meV in the second, and that gain is counted. One that runs out of steps may have up to 50 meV left. The size correction (after Kumagai and Oba) uses a static permittivity of 9.1 to 10.7 by axis.", "The remaining notes are on the crystal's structure and ground state.", "Another structure of this formula, one from our own calculations in space group I-4, lies 12 meV per atom below the crystal.", "r²SCAN+rVV10 puts Cu's and Ag's filled d levels too high, so such a compound's gap is typically 0.6 to 1.1 eV too narrow, and can close."], "structure": {"cell": {"a": 5.805, "c": 12.01}, "sites": [["Ag", "4d", 0, 0.5, 0.25], ["Cd", "2a", 0, 0, 0], ["Si", "2b", 0, 0, 0.5], ["Se", "8i", 0.2217, 0.2217, 0.3846]], "relaxed_in": "r²SCAN+rVV10", "starting_structure": "a calculated one, made by putting other elements into a structure from the Materials Project or the Crystallography Open Database and relaxing it with the learned potential PET-OMat"}, "values": {"host_band_gap_eV": 1.4, "stable_charges": [0, -1], "transition_levels": [{"charges": "0/-1", "above_valence_band_eV": 0.1, "below_conduction_band_eV": 1.3, "kind": "shallow acceptor"}], "formation_energy_with_fermi_level_at_valence_band_top_eV": {"0": 0.51, "-1": 0.6}, "formation_energy_with_fermi_level_in_mid_gap_eV": -0.09, "growth_for_these_energies": {"favours_the_defect": "most", "chemical_potentials_from_elements_at_0_K_eV": {"Ag": -0.24}, "in_equilibrium_with": ["the phases into which the crystal would decompose, in its place", "elemental Se", "solid SiSe₂ (structure by analogy)", "solid Ag₈SiSe₆ from Alexandria"]}, "opposite_growth": {"chemical_potentials_from_elements_at_0_K_eV": {"Ag": 0.0}, "in_equilibrium_with": ["the phases into which the crystal would decompose, in its place", "elemental Ag"], "adds_to_formation_energy_eV": 0.24}}, "ground_state": {"method": "r²SCAN+rVV10", "program": "our DFT code", "energy_above_hull_meV_per_atom": 30, "magnetic_order": "none"}, "notes_on_the_results": {"notes": ["Aligned by the mean electrostatic potential, HSE06's valence-band top lies 0.38 eV below r²SCAN+rVV10's, and its conduction-band bottom 0.26 eV above r²SCAN+rVV10's, whose gap is 0.76 eV with the supercell's settings. Unless it is said below, a deep level stays put while those edges move, so its depth changes by that edge's shift.", "The level (0/−1) is shallow: no deeper state of its hole was found by a search that began in PBEsol, and a hydrogen-like model with a calculated band mass of 0.77 free-electron masses binds it by roughly 0.1 eV.", "At a charge of −1, its 4 nearest Se (at first 2.62 Å away) move about 0.25 Å inwards.", "These energies put the crystal 30 meV per atom above its competing phases of other formulas, which is within the functional's error, so it is taken as level with them, which narrows the chemical potentials' range or fixes them.", "With the Fermi level less than 0.79 eV below the conduction-band bottom its energy is below zero, so it would form until it had pushed the Fermi level back."]}, "run_times": {"this_property": ["Our DFT code, r²SCAN single point, 2 runs (8 atoms): 8 s (200 k-points) and 9 s (75 k-points) on 4 vCPUs.", "Our DFT code, r²SCAN single point with band energies, 3 runs (8 atoms): from 7 s (5×5×5 k-mesh, bands at 4 k-points) to 16 s (147 k-points, bands at 71 k-points) on 4 vCPUs, summing to 34 s.", "Our DFT code, HSE06 single point with band energies (8 atoms, 75 k-points, bands at 2 k-points): 79 s on 16 vCPUs (Intel Xeon).", "Our DFT code, r²SCAN DFPT Γ-point phonons, permittivity and Born charges with their ground state (8 atoms, 147 k-points, 8×8×8 k-mesh for the density and further k-points of its own for the field's response): 8.8 min on 4 vCPUs (Intel Xeon Platinum 8259CL).", "pydefect, finite-size charge corrections, 6 runs: 2 to 4 s each on 4 vCPUs (Intel Xeon), summing to 14 s.", "Its runs, timed or not, include those on the perfect crystal, and any on an element, but not those behind its hull of competing phases."]}}